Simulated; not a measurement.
{"formula": "GeSiS4", "space_group": "I-4", "property": "point defect", "of": {"defect": "Al on Ge's site"}, "method": {"name": "HSE06 supercell at one k-point, with the atoms held where r²SCAN left them after a search in PBEsol, and corrected for its size", "program": "VASP 6.6.1, with our DFT code for the band gap and the permittivities, and pydefect 0.10.1 for the correction", "known_error": "Only two deep acceptors' levels were checked, which were 0.06 and 0.13 eV deeper than measured; it binds localised holes less deeply than our study in r²SCAN, by up to 2 eV in the widest gaps."}, "notes": ["Charges from +3 to −1 were calculated, in a supercell of 48 atoms whose images lie 11.2 Å apart. There, at one mean-value k-point, away from Γ, VASP relaxed 15 defect structures with PBEsol, and then, with r²SCAN, the best at each charge that the defect held. A relaxation stops, often at its first step in the second functional, once it is predicted to gain under 4 meV more in the first or 8 meV in the second, and that gain is counted. One that runs out of steps may have up to 50 meV left. The size correction (after Kumagai and Oba) uses a static permittivity of 7.2 to 8.6 by axis.", "VASP then ran HSE06 on six of the defect's structures and on the perfect cell, with the atoms held. Those are the states that were stable in r²SCAN or might become so, and the hybrid hasn't tested any other charge. The valence-band top is the perfect cell's highest level, moved by r²SCAN's step from its k-point to the true top, and the gap of 3.6 eV is HSE06's by our DFT code.", "The remaining notes are on the crystal's structure and ground state.", "The gap in r²SCAN is typically 20 to 30% too narrow, by our tests."], "caution": "Some of these results are doubtful; see the notes after them.", "structure": {"cell": {"a": 5.616, "c": 8.853}, "sites": [["Ge", "2a", 0, 0, 0], ["Si", "2c", 0, 0.5, 0.25], ["S", "8g", 0.223, 0.2591, 0.1288]], "relaxed_in": "r²SCAN", "starting_structure": "a calculated one from the Alexandria database"}, "values": {"host_band_gap_eV": 3.58, "stable_charges": null, "transition_levels": [{"charges": "+3/+1", "above_valence_band_eV": null, "below_conduction_band_eV": null}, {"charges": "+1/0", "above_valence_band_eV": null, "below_conduction_band_eV": null}, {"charges": "0/-1", "above_valence_band_eV": null, "below_conduction_band_eV": null}]}, "ground_state": {"method": "r²SCAN", "program": "our DFT code", "energy_above_hull_meV_per_atom": 9, "magnetic_order": "none"}, "notes_on_the_results": {"notes": ["As the Fermi level rises through the gap, the defect's charge seems to go from +3 to +1, then 0, then −1. (+3/+1) isn't settled, and came out 0.19 eV above the valence-band top and 3.39 eV below the conduction-band bottom. It takes more than one electron at once (negative U), and there the charge +2 lies 0.15 eV higher. (+1/0) isn't settled: at a charge of 0, the study in r²SCAN, with self-interaction taken out, traps its hole, and the hybrid binds it less than that study does, and by under 0.6 eV if at all, on a structure from that study. The charge of +1 may not be stable at all, since the state at a charge of 0 may lie lower. (0/−1) isn't settled: at a charge of 0, the study in r²SCAN, with self-interaction taken out, traps its hole, and the hybrid binds it less than that study does, and by under 0.6 eV if at all, on a structure from that study. Whatever that state's energy, the charges +1 and −1 cross 0.45 eV above the valence-band top and 3.13 eV below the conduction-band bottom, so the acceptor level is at least that deep.", "Counting from the valence-band top, the study from r²SCAN's energies, in the same gap, has (+3/0) unsettled at 0.09 eV; (0/−1) at 0.84 eV. That study's energy at a charge of 0 isn't plain r²SCAN's, whose self-interaction tends to spread a carrier. The trapped hole's energy is taken from its orbital, as calculated in the same structure without that carrier.", "At a charge of −1, it has 4 S at 2.25 Å, where Ge had 4 S at 2.23 Å. At a charge of +1, it has 4 S at 2.19 to 2.37 Å, where Ge had 4 S at 2.23 Å, and lies 0.4 Å off the site, and 2 S atoms have moved 0.7 to 0.9 Å off their sites. At a charge of +3, it has 4 S at 2.22 to 2.45 Å, where Ge had 4 S at 2.23 Å (of which 1 S is now 3.16 Å away), and lies 1.4 Å off the site, and one S atom has moved 1.6 Å off its site.", "With self-interaction taken out, the study in r²SCAN traps a hole 0.84 eV from the valence-band top, at a charge of 0. Methods can differ by half an eV or more on such a carrier, even on one structure.", "That near the valence-band top, and at so high a charge, (+3/+1) may not lie in the gap at all, given the error of the correction for the cell's size.", "These further numbers aren't settled. A state at a charge of 0 isn't counted, since a carrier is bound less than in r²SCAN with its self-interaction taken out. If it is counted, then by HSE06's own states, at +3, +2, +1, 0 and −1, (+1/0) lies 0.38 eV above the valence-band top, and (0/−1) lies 0.51 eV above the valence-band top.", "This Al has no valence electron left to give once the defect's charge is −1, so at +1 and +3 the further holes are on the host's atoms, some of which may have formed a new bond. Only the nearest neighbours are listed, so longer bonds may be left out.", "HSE06 often makes so wide a gap too narrow, by a few tenths of an eV or, in the widest, by over 2 eV, so levels may lie further from one edge or both than is given, and one just inside the true gap may be missed."]}, "run_times": {"this_property": ["Our DFT code, r²SCAN single point (6 atoms, 4×4×4 k-mesh): 13 s on 4 vCPUs (AMD EPYC 7571).", "Our DFT code, HSE06 single point with band energies (6 atoms, 4×4×4 k-mesh, bands at 2 k-points): 17 s on 16 vCPUs (AMD EPYC).", "Our DFT code, r²SCAN single point with band energies (6 atoms, 5×5×5 k-mesh, bands at 4 k-points): 7 s on 4 vCPUs (AMD EPYC).", "Our DFT code, r²SCAN DFPT Γ-point phonons, permittivity and Born charges with their ground state (6 atoms, 4×4×4 k-mesh, further k-points of its own for the field's response): 29 s on 4 vCPUs (Intel Xeon Platinum 8488C).", "pydefect, finite-size charge corrections, 26 runs: 2 to 3 s each on 4 vCPUs, summing to 55 s.", "Its runs, timed or not, include those on the perfect crystal, and the semilocal search for the defect's structures."]}}